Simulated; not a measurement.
{"formula": "NiV2O6", "space_group": "Pbcn", "property": "Raman spectrum", "method": {"name": "harmonic modes at Γ, from force constants by displacements in r²SCAN+U, and Raman tensors by perturbation theory in PBEsol, with Placzek's formula for a powder's areas at 532 nm and 300 K, off resonance", "program": "The DFT code, with our own scripts for the modes, their symmetries and their areas", "known_error": "In our tests on 11 magnets with a gap, ten of them with a U, half of 62 measured Raman lines were met within 1.2%, and nine in ten within 3.8%."}, "notes": ["Strongest means of largest area. Widths aren't calculated, and a narrow line may stand taller.", "At third order the DFT code takes a magnet only in a GGA without a U, whose gap is usually far too narrow, and the response may then be several times too large. So the lines' areas, the permittivity and any longitudinal frequency are unsettled, and nothing that rests on them counts as a value.", "Only a few kinds of bond are examined in naming a mode's motion, so it may also stretch others.", "Scattering by magnons is left out.", "The remaining notes are on the crystal's structure and ground state.", "In our tests on oxides of divalent Mn or Ni, the gap in r²SCAN with a U was mostly too narrow, by up to 1.8 eV.", "r²SCAN+U can choose the wrong magnetic order, or give one to a crystal that really has none."], "caution": "Some of these results are doubtful; see the notes after them.", "values": {"lines_allowed_by_symmetry": 54, "strongest_line_cm-1": null, "strongest_line_percent_of_area": null, "strongest_line_efficiency_1e-9_per_cm_per_sr": null, "total_efficiency_1e-9_per_cm_per_sr": null, "lines": [{"frequency_cm-1": 87, "symmetry": "B3g", "area_percent_of_strongest": null, "kinetic_energy_and_motion": "V 69%, O 30%"}, {"frequency_cm-1": 107, "symmetry": "Ag", "area_percent_of_strongest": null, "kinetic_energy_and_motion": "V 59%, O 39%"}, {"frequency_cm-1": 151, "symmetry": "B1g", "area_percent_of_strongest": null, "kinetic_energy_and_motion": "V 52%, O 37%"}, {"frequency_cm-1": 156, "symmetry": "B2g", "area_percent_of_strongest": null, "kinetic_energy_and_motion": "V 47%, O 27%, Ni 26%"}, {"frequency_cm-1": 159, "symmetry": "B3g", "area_percent_of_strongest": null, "kinetic_energy_and_motion": "Ni 50%, V 30%, O 20%"}, {"frequency_cm-1": 171, "symmetry": "B2g", "area_percent_of_strongest": null, "kinetic_energy_and_motion": "V 43%, O 36%, Ni 21%"}, {"frequency_cm-1": 176, "symmetry": "B1g", "area_percent_of_strongest": null, "kinetic_energy_and_motion": "Ni 75%"}, {"frequency_cm-1": 178, "symmetry": "Ag", "area_percent_of_strongest": null, "kinetic_energy_and_motion": "Ni 66%, O 24%"}, {"frequency_cm-1": 197, "symmetry": "B3g", "area_percent_of_strongest": null, "kinetic_energy_and_motion": "O 49%, Ni 36%, V 15%"}, {"frequency_cm-1": 218, "symmetry": "B1g", "area_percent_of_strongest": null, "kinetic_energy_and_motion": "Ni 44%, O 41%, V 15%"}, {"frequency_cm-1": 223, "symmetry": "B3g", "area_percent_of_strongest": null, "kinetic_energy_and_motion": "Ni 46%, V 33%, O 21%"}, {"frequency_cm-1": 228, "symmetry": "B2g", "area_percent_of_strongest": null, "kinetic_energy_and_motion": "Ni 36%, O 34%, V 30%"}, {"frequency_cm-1": 239, "symmetry": "B1g", "area_percent_of_strongest": null, "kinetic_energy_and_motion": "V 46%, O 30%, Ni 24%"}, {"frequency_cm-1": 251, "symmetry": "B3g", "area_percent_of_strongest": null, "kinetic_energy_and_motion": "O 69%, Ni 22%"}, {"frequency_cm-1": 254, "symmetry": "Ag", "area_percent_of_strongest": null, "kinetic_energy_and_motion": "V 54%, O 45%"}, {"frequency_cm-1": 262, "symmetry": "Ag", "area_percent_of_strongest": null, "kinetic_energy_and_motion": "O 64%, Ni 18%, V 18%"}, {"frequency_cm-1": 285, "symmetry": "Ag", "area_percent_of_strongest": null, "kinetic_energy_and_motion": "O 72%, V 20%"}, {"frequency_cm-1": 286, "symmetry": "B2g", "area_percent_of_strongest": null, "kinetic_energy_and_motion": "O 64%, V 26%"}, {"frequency_cm-1": 296, "symmetry": "B1g", "area_percent_of_strongest": null, "kinetic_energy_and_motion": "O 39%, V 36%, Ni 24%"}, {"frequency_cm-1": 306, "symmetry": "B2g", "area_percent_of_strongest": null, "kinetic_energy_and_motion": "O 50%, V 48%"}, {"frequency_cm-1": 307, "symmetry": "B3g", "area_percent_of_strongest": null, "kinetic_energy_and_motion": "O 41%, Ni 35%, V 24%"}, {"frequency_cm-1": 321, "symmetry": "B3g", "area_percent_of_strongest": null, "kinetic_energy_and_motion": "O 93%"}, {"frequency_cm-1": 325, "symmetry": "B1g", "area_percent_of_strongest": null, "kinetic_energy_and_motion": "O 79%, V 19%"}, {"frequency_cm-1": 333, "symmetry": "Ag", "area_percent_of_strongest": null, "kinetic_energy_and_motion": "O 59%, V 41%"}, {"frequency_cm-1": 343, "symmetry": "Ag", "area_percent_of_strongest": null, "kinetic_energy_and_motion": "O 75%, V 22%"}, {"frequency_cm-1": 350, "symmetry": "B2g", "area_percent_of_strongest": null, "kinetic_energy_and_motion": "O 94%"}, {"frequency_cm-1": 356, "symmetry": "B1g", "area_percent_of_strongest": null, "kinetic_energy_and_motion": "O 75%, V 20%"}, {"frequency_cm-1": 370, "symmetry": "B2g", "area_percent_of_strongest": null, "kinetic_energy_and_motion": "O 78%, V 18%"}, {"frequency_cm-1": 388, "symmetry": "Ag", "area_percent_of_strongest": null, "kinetic_energy_and_motion": "O 94%"}, {"frequency_cm-1": 388, "symmetry": "B1g", "area_percent_of_strongest": null, "kinetic_energy_and_motion": "O 67%, V 23%"}, {"frequency_cm-1": 397, "symmetry": "B3g", "area_percent_of_strongest": null, "kinetic_energy_and_motion": "O 76%, V 23%"}, {"frequency_cm-1": 399, "symmetry": "B1g", "area_percent_of_strongest": null, "kinetic_energy_and_motion": "O 87%"}, {"frequency_cm-1": 410, "symmetry": "B3g", "area_percent_of_strongest": null, "kinetic_energy_and_motion": "O 87%"}, {"frequency_cm-1": 422, "symmetry": "Ag", "area_percent_of_strongest": null, "kinetic_energy_and_motion": "O 92%"}, {"frequency_cm-1": 440, "symmetry": "B2g", "area_percent_of_strongest": null, "kinetic_energy_and_motion": "O 94%"}, {"frequency_cm-1": 460, "symmetry": "B1g", "area_percent_of_strongest": null, "kinetic_energy_and_motion": "O 98%"}, {"frequency_cm-1": 462, "symmetry": "B3g", "area_percent_of_strongest": null, "kinetic_energy_and_motion": "O 77%, V 23%"}, {"frequency_cm-1": 478, "symmetry": "B2g", "area_percent_of_strongest": null, "kinetic_energy_and_motion": "O 92%"}, {"frequency_cm-1": 479, "symmetry": "Ag", "area_percent_of_strongest": null, "kinetic_energy_and_motion": "O 94%"}, {"frequency_cm-1": 490, "symmetry": "B2g", "area_percent_of_strongest": null, "kinetic_energy_and_motion": "O 89%"}, {"frequency_cm-1": 494, "symmetry": "B3g", "area_percent_of_strongest": null, "kinetic_energy_and_motion": "O 79%, V 21%"}, {"frequency_cm-1": 507, "symmetry": "B1g", "area_percent_of_strongest": null, "kinetic_energy_and_motion": "O 83%, V 16%"}, {"frequency_cm-1": 590, "symmetry": "Ag", "area_percent_of_strongest": null, "kinetic_energy_and_motion": "O 91%; stretches V–O"}, {"frequency_cm-1": 600, "symmetry": "B1g", "area_percent_of_strongest": null, "kinetic_energy_and_motion": "O 80%, V 20%; stretches V–O"}, {"frequency_cm-1": 632, "symmetry": "B3g", "area_percent_of_strongest": null, "kinetic_energy_and_motion": "O 96%; stretches V–O"}, {"frequency_cm-1": 704, "symmetry": "B2g", "area_percent_of_strongest": null, "kinetic_energy_and_motion": "O 80%, V 20%; stretches V–O"}, {"frequency_cm-1": 723, "symmetry": "Ag", "area_percent_of_strongest": null, "kinetic_energy_and_motion": "O 72%, V 28%; stretches V–O"}, {"frequency_cm-1": 731, "symmetry": "B1g", "area_percent_of_strongest": null, "kinetic_energy_and_motion": "O 80%, V 20%; stretches V–O"}, {"frequency_cm-1": 766, "symmetry": "B3g", "area_percent_of_strongest": null, "kinetic_energy_and_motion": "O 74%, V 26%; stretches V–O"}, {"frequency_cm-1": 833, "symmetry": "B1g", "area_percent_of_strongest": null, "kinetic_energy_and_motion": "O 91%; stretches V–O"}, {"frequency_cm-1": 833, "symmetry": "B3g", "area_percent_of_strongest": null, "kinetic_energy_and_motion": "O 88%; stretches V–O"}, {"frequency_cm-1": 859, "symmetry": "B2g", "area_percent_of_strongest": null, "kinetic_energy_and_motion": "O 86%; stretches V–O"}, {"frequency_cm-1": 899, "symmetry": "Ag", "area_percent_of_strongest": null, "kinetic_energy_and_motion": "O 78%, V 22%; stretches V–O"}, {"frequency_cm-1": 902, "symmetry": "B2g", "area_percent_of_strongest": null, "kinetic_energy_and_motion": "O 76%, V 24%; stretches V–O"}], "optical_modes_by_where_symmetry_allows_them": {"Raman": "13Ag + 14B1g + 13B2g + 14B3g", "infrared": "13B1u + 12B2u + 13B3u", "neither Raman nor infrared": "13Au"}, "mean_electronic_permittivity_in_PBEsol": null}, "structure": {"cell": {"a": 13.381, "b": 5.531, "c": 4.788}, "sites": [["Ni", "4c", 0, 0.1622, 0.25], ["V", "8d", 0.1618, 0.319, 0.7441], ["O", "8d", 0.0829, 0.1254, 0.9004], ["O", "8d", 0.0966, 0.3944, 0.4389], ["O", "8d", 0.2463, 0.367, 0.0913]], "relaxed_in": "r²SCAN+U (U = 2.4 eV on Ni and 1 eV on V)", "starting_structure": "a calculated one from the Materials Cloud three-dimensional crystals database, as copied in the data set Massive Atomic Diversity"}, "ground_state": {"method": "r²SCAN+U", "program": "dft", "energy_above_hull_meV_per_atom": 7, "magnetic_order": "ferromagnetic", "kind_of_order_is_decided_in_this_method": false}, "notes_on_the_results": {"notes": ["By the unsettled areas, the line of largest area, at 899 cm⁻¹ and of symmetry Ag, has an efficiency of 22826 × 10⁻⁹ per cm and steradian, and 35% of the area of all the lines. Together, they have 65266 × 10⁻⁹ per cm and steradian.", "The line at 590 cm⁻¹ is 75% as strong as the strongest, so the calculation's error could make them change places.", "In the vibration at 899 cm⁻¹, with the largest move of an atom taken as 0.1 Å, the first-order changes of length include −0.02 to +0.13 Å for V–O (1.68 to 1.76 Å long, and changing most at 1.68) and −0.07 to −0.03 Å for Ni–O (2.02 to 2.07 Å long, and changing most at 2.07).", "For the three strongest lines by the unsettled areas, the sites with at least 15% of the kinetic energy are: O1 (72%) and V (22%) in the Ag line at 899 cm⁻¹; O3 (62%) and O2 (27%) in the Ag line at 590 cm⁻¹; V (54%) and O3 (20%) in the Ag line at 254 cm⁻¹. An element's sites are numbered in the structure's order.", "With a least direct gap of only 0.71 eV in PBEsol, the Raman strengths are rough, and in our test a gap of 1.2 eV gave ZnO the wrong strongest line. They grow fast as a gap narrows, so any error in the gap shows in them, and a laser of 2.33 eV that is near the real gap, or above it, gives other strengths, by resonance.", "A separate calculation of its harmonic spectrum, by frozen waves, found no imaginary mode at its own wavevectors.", "The remaining notes are on the crystal's structure and ground state.", "Another structure of this formula, a measured one (COD 2002496) in space group P-1, lies 7 meV per atom below the crystal.", "The magnetic order is undecided, since the lowest states are too close to rank with confidence."]}, "run_times": {"this_property": ["r²SCAN+U finite-difference Γ-point phonons with their ground state (36 atoms, 48 k-points, spin-polarised): 28 min on 16 vCPUs (AMD EPYC).", "PBEsol single point (36 atoms, 24 k-points, spin-polarised): 25 s on 4 vCPUs (AMD EPYC).", "PBEsol single point (36 atoms, 120 k-points, spin-polarised): 21 s on 16 vCPUs (AMD EPYC).", "PBEsol DFPT Raman tensors and χ⁽²⁾ with their ground state (36 atoms, 40 k-points, 192-point k-mesh for the field's response in a reduced basis, spin-polarised): 56 min on 32 vCPUs (AMD EPYC).", "PBEsol single point with band energies, 2 runs (36 atoms, 120 k-points, spin-polarised): 27 s (bands at 24 k-points) and 42 s (bands at 103 k-points) on 16 vCPUs (AMD EPYC).", "Together these used 38 vCPU-hours."]}}